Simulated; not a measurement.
{"formula": "Sr5Sb2OS", "space_group": "P4/mmm", "property": "effective masses", "method": {"name": "r²SCAN+rVV10 without spin–orbit coupling or phonons, as the bare bands' conductivity masses, averaged over each edge's carriers at 300 K", "program": "The DFT code and BoltzTraP2 26.3.1", "known_error": "In our tests against HSE06 with spin–orbit coupling, r²SCAN's mean masses were 8% off for the electrons of 12 semiconductors and 13% off for the holes of nine, which were mostly too light."}, "notes": ["A carrier's mass is the harmonic mean over directions.", "The distance to the next band is the least at one k-point, among the states within 0.1 eV of the edge.", "Spin–orbit coupling on its heavy atoms can change the masses markedly.", "The remaining notes are on the crystal's structure and ground state.", "The gap in r²SCAN+rVV10 is typically 20 to 30% too narrow, by our tests.", "With spin–orbit coupling a gap in r²SCAN+rVV10 is usually too narrow, so it needn't be nearer the real one than the gap without."], "values": {"electron_mass_mₑ": 0.29, "electron_masses_by_direction_mₑ": {"in the ab plane": 0.21, "along c": 0.98}, "electron_density_of_states_mass_mₑ": 0.34, "effective_density_of_conduction_states_at_300_K_per_cm3": 4.9e+18, "conduction_bottom_at": "Γ", "distance_to_the_next_conduction_band_eV": 0.2, "hole_mass_mₑ": 0.35, "hole_masses_by_direction_mₑ": {"in the ab plane": 0.24, "along c": 2.9}, "hole_density_of_states_mass_mₑ": 0.91, "effective_density_of_valence_states_at_300_K_per_cm3": 2.2e+19, "valence_top_at": "Γ", "distance_to_the_next_valence_band_eV": 0.0}, "structure": {"cell": {"a": 4.852, "c": 11.596}, "sites": [["Sr", "1a", 0, 0, 0], ["Sr", "2e", 0, 0.5, 0.5], ["Sr", "2h", 0.5, 0.5, 0.2475], ["Sb", "2g", 0, 0, 0.2911], ["O", "1d", 0.5, 0.5, 0.5], ["S", "1c", 0.5, 0.5, 0]], "relaxed_in": "r²SCAN+rVV10", "starting_structure": "a calculated one from the Alexandria database"}, "ground_state": {"method": "r²SCAN+rVV10", "program": "dft", "energy_above_hull_meV_per_atom": 70, "magnetic_order": "none"}, "notes_on_the_results": {"notes": ["Two bands meet at the valence top, to within 5 meV."]}, "run_times": {"this_property": ["r²SCAN+rVV10 single point with band energies, 2 runs (9 atoms, 32 k-points): 9 s (bands at 1 k-point) and 13 s (bands at 30 k-points) on 4 vCPUs (AMD EPYC).", "r²SCAN+rVV10 single point with band energies, 5 runs (9 atoms, 32 k-points): from 8 s (bands at 83 k-points) to 14 s (bands at 320 k-points) on 16 vCPUs (AMD EPYC), summing to 50 s.", "BoltzTraP2, band interpolation and Boltzmann transport (9 atoms, 5 bands, 464 irreducible k-points): 8 s on 4 vCPUs (AMD EPYC).", "Together these used 15 vCPU-minutes."]}}